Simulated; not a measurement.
{"material": "amorphous Y₀.₉B₀.₁O₁.₂₉N₀.₁₄ on 4H-SiC", "family": "amorphous insulators on GaN and silicon carbide", "design": {"channel": "4H-SiC", "host": "Y", "guest": "B", "share": 0.1, "nitrogen": 0.1}, "what": "one periodic stack of amorphous Y₀.₉B₀.₁O₁.₂₉N₀.₁₄ and 4H-SiC(0001), with two interfaces", "formula": "Y35B4C120H24N7O60Si120", "method": "Quenched from the melt with the learned potential PET-MAD, and partly relaxed in r²SCAN with the channel's inner planes held. The barriers use this stack's line-up, HSE06 edges for the channel, and dielectric-dependent PBE0 edges for the vibrating glass. The channel is two mirrored halves, whose backs are capped with hydrogen and face each other across a gap.", "check_against_measurements": {"summary": "Barriers for holes were compared with 18 photoemission values from three groups, mostly of simple oxides on GaN. A change of insulator within one group's values was 0.63 eV off, against 1.03 eV for predicting no change, but among the metal oxides alone it was hardly better than predicting no change. Barriers for electrons failed the same check (1.6 eV off, no better than no change), and oxynitrides, the interface's own dipole and the other properties are unchecked.", "properties": {"barrier for holes": {"bar": "missed, with an error in a change of 0.63 eV, where 0.5 was allowed and predicting no change gives 1.03", "least_change_taken_as_resolved": "0.65 eV"}}, "failed": {"barrier for electrons": "an error in a change of 1.63 eV, against a bar of 0.50 and 1.60 for predicting no change"}}, "known_limit": "Against 12 measured cases on GaN and SiC, ten of this method's conduction edges were within about 0.8 eV, as often high as low. MgO's was about 3 eV too low, and that of an oxide of Al and Ti 1.5 eV too high. So a change in the barrier for electrons between insulators was no better than predicting none.", "caveats": ["By our own rule, a cell is partly crystallised if its cations' strongest Bragg peak is over half a perfect crystal's. Glassy ones have 0.15 to 0.4 of it, and some lie between.", "The hybrid's gaps of these glasses can miss those of real films by about 2 eV either way. Silica's is 9.9 eV against a measured 8.9 (Afanas'ev and Stesmans, 2000), and MgO's barriers on GaN are 2.3 eV for holes and 0.1 for electrons, against a measured 1.2 and 2.8 (Supardan and colleagues, 2019)."], "quench_ps": 13.8, "partly_crystallised": false, "strongest_bragg_peak_of_the_cations": 0.447, "barriers_ev": {"electrons": 0.821, "holes": 0.856}, "r2scan_gap_at_one_k_point_ev": 1.704, "largest_force_left_ev_angstrom": 0.101, "structure_from_learned_potential": {"lattice_angstrom": [[9.228, 5.328, 0.0], [-9.228, 5.328, 0.0], [0.0, 0.0, 45.51]], "sites_fractional": [["Si", 0.9969, 0.5054, 0.6012], ["Si", 0.1676, 0.836, 0.6042], ["Si", 0.0071, 0.0069, 0.6019], ["Si", 0.1662, 0.3355, 0.6022], ["Si", 0.3294, 0.6654, 0.6033], ["Si", 0.3375, 0.1685, 0.6008], ["Si", 0.5045, 0.5022, 0.606], ["Si", 0.6721, 0.8399, 0.6052], ["Si", 0.5, 0.998, 0.6024], ["Si", 0.6643, 0.329, 0.6023], ["Si", 0.8345, 0.672, 0.6023], ["Si", 0.8339, 0.1677, 0.599], ["C", 0.1662, 0.6692, 0.5885], ["C", 0.3343, 0.9996, 0.5882], ["C", 0.1709, 0.1719, 0.5878], ["C", 0.3348, 0.5011, 0.5894], ["C", 0.5003, 0.8318, 0.5895], ["C", 0.5026, 0.3363, 0.5884], ["C", 0.6674, 0.6706, 0.5895], ["C", 0.837, 0.0022, 0.588], ["C", 0.6655, 0.1647, 0.5876], ["C", 0.8295, 0.501, 0.5882], ["C", 0.0026, 0.8367, 0.5886], ["C", 0.0002, 0.3376, 0.5883], ["Si", 0.1669, 0.6676, 0.5472], ["Si", 0.3332, 0.9993, 0.547], ["Si", 0.1676, 0.1678, 0.5467], ["Si", 0.3343, 0.5004, 0.5477], ["Si", 0.4999, 0.8324, 0.5477], ["Si", 0.5007, 0.3347, 0.5472], ["Si", 0.6662, 0.6673, 0.5479], ["Si", 0.8334, 0.9996, 0.5468], ["Si", 0.6662, 0.1661, 0.5464], ["Si", 0.8321, 0.5004, 0.5469], ["Si", 0.0005, 0.8338, 0.5472], ["Si", 0.0002, 0.3341, 0.5466], ["C", 0.1667, 0.5, 0.5331], ["C", 0.3333, 0.8333, 0.5331], ["C", 0.1667, 1.0, 0.5331], ["C", 0.3333, 0.3333, 0.5331], ["C", 0.5, 0.6667, 0.5331], ["C", 0.5, 0.1667, 0.5331], ["C", 0.6667, 0.5, 0.5331], ["C", 0.8333, 0.8333, 0.5331], ["C", 0.6667, 1.0, 0.5331], ["C", 0.8333, 0.3333, 0.5331], ["C", 0.0, 0.6667, 0.5331], ["C", 0.0, 0.1667, 0.5331], ["Si", 0.1667, 0.5, 0.4915], ["Si", 0.3333, 0.8333, 0.4915], ["Si", 0.1667, 1.0, 0.4915], ["Si", 0.3333, 0.3333, 0.4915], ["Si", 0.5, 0.6667, 0.4915], ["Si", 0.5, 0.1667, 0.4915], ["Si", 0.6667, 0.5, 0.4915], ["Si", 0.8333, 0.8333, 0.4915], ["Si", 0.6667, 1.0, 0.4915], ["Si", 0.8333, 0.3333, 0.4915], ["Si", 0.0, 0.6667, 0.4915], ["Si", 0.0, 0.1667, 0.4915], ["C", 0.1667, 0.6667, 0.4777], ["C", 0.3333, 0.0, 0.4777], ["C", 0.1667, 0.1667, 0.4777], ["C", 0.3333, 0.5, 0.4777], ["C", 0.5, 0.8333, 0.4777], ["C", 0.5, 0.3333, 0.4777], ["C", 0.6667, 0.6667, 0.4777], ["C", 0.8333, 0.0, 0.4777], ["C", 0.6667, 0.1667, 0.4777], ["C", 0.8333, 0.5, 0.4777], ["C", 0.0, 0.8333, 0.4777], ["C", 0.0, 0.3333, 0.4777], ["Si", 0.1667, 0.6667, 0.4362], ["Si", 0.3333, 0.0, 0.4362], ["Si", 0.1667, 0.1667, 0.4362], ["Si", 0.3333, 0.5, 0.4362], ["Si", 0.5, 0.8333, 0.4362], ["Si", 0.5, 0.3333, 0.4362], ["Si", 0.6667, 0.6667, 0.4362], ["Si", 0.8333, 0.0, 0.4362], ["Si", 0.6667, 0.1667, 0.4362], ["Si", 0.8333, 0.5, 0.4362], ["Si", 0.0, 0.8333, 0.4362], ["Si", 0.0, 0.3333, 0.4362], ["C", 1.0, 0.5, 0.4225], ["C", 0.1667, 0.8333, 0.4225], ["C", 0.0, 0.0, 0.4225], ["C", 0.1667, 0.3333, 0.4225], ["C", 0.3333, 0.6667, 0.4225], ["C", 0.3333, 0.1667, 0.4225], ["C", 0.5, 0.5, 0.4225], ["C", 0.6667, 0.8333, 0.4225], ["C", 0.5, 1.0, 0.4225], ["C", 0.6667, 0.3333, 0.4225], ["C", 0.8333, 0.6667, 0.4225], ["C", 0.8333, 0.1667, 0.4225], ["Si", 1.0, 0.5, 0.3809], ["Si", 0.1667, 0.8333, 0.3809], ["Si", 0.0, 0.0, 0.3809], ["Si", 0.1667, 0.3333, 0.3809], ["Si", 0.3333, 0.6667, 0.3809], ["Si", 0.3333, 0.1667, 0.3809], ["Si", 0.5, 0.5, 0.3809], ["Si", 0.6667, 0.8333, 0.3809], ["Si", 0.5, 1.0, 0.3809], ["Si", 0.6667, 0.3333, 0.3809], ["Si", 0.8333, 0.6667, 0.3809], ["Si", 0.8333, 0.1667, 0.3809], ["C", 0.1667, 0.6667, 0.367], ["C", 0.3333, 0.0, 0.367], ["C", 0.1667, 0.1667, 0.367], ["C", 0.3333, 0.5, 0.367], ["C", 0.5, 0.8333, 0.367], ["C", 0.5, 0.3333, 0.367], ["C", 0.6667, 0.6667, 0.367], ["C", 0.8333, 0.0, 0.367], ["C", 0.6667, 0.1667, 0.367], ["C", 0.8333, 0.5, 0.367], ["C", 0.0, 0.8333, 0.367], ["C", 0.0, 0.3333, 0.367], ["H", 0.1667, 0.6667, 0.3435], ["H", 0.3333, 0.0, 0.3435], ["H", 0.1667, 0.1667, 0.3435], ["H", 0.3333, 0.5, 0.3435], ["H", 0.5, 0.8333, 0.3435], ["H", 0.5, 0.3333, 0.3435], ["H", 0.6667, 0.6667, 0.3435], ["H", 0.8333, 0.0, 0.3435], ["H", 0.6667, 0.1667, 0.3435], ["H", 0.8333, 0.5, 0.3435], ["H", 0.0, 0.8333, 0.3435], ["H", 0.0, 0.3333, 0.3435], ["Si", 0.0049, 0.5083, 0.0014], ["Si", 0.1686, 0.8399, 0.0088], ["Si", 0.0015, 0.008, 0.9974], ["Si", 0.1676, 0.3395, 0.9978], ["Si", 0.3341, 0.6699, 0.0028], ["Si", 0.3343, 0.1738, 0.9987], ["Si", 0.5004, 0.5039, 0.9983], ["Si", 0.6686, 0.8393, 0.9997], ["Si", 0.4986, 0.0001, 0.9987], ["Si", 0.6643, 0.3352, 0.999], ["Si", 0.828, 0.6732, 0.0004], ["Si", 0.8367, 0.1777, 1.0], ["C", 0.1684, 0.6724, 0.0158], ["C", 0.3356, 0.0058, 0.0141], ["C", 0.1663, 0.1714, 0.0125], ["C", 0.3338, 0.503, 0.0136], ["C", 0.5009, 0.8368, 0.0138], ["C", 0.5004, 0.3378, 0.0136], ["C", 0.665, 0.6708, 0.0145], ["C", 0.8361, 0.007, 0.0132], ["C", 0.6642, 0.1681, 0.0133], ["C", 0.8347, 0.5062, 0.0122], ["C", 0.9996, 0.8384, 0.0131], ["C", 0.0041, 0.3425, 0.0143], ["Si", 0.1668, 0.6666, 0.0571], ["Si", 0.335, 0.0022, 0.0561], ["Si", 0.1663, 0.1681, 0.0544], ["Si", 0.3337, 0.4997, 0.0551], ["Si", 0.5012, 0.8343, 0.0554], ["Si", 0.4999, 0.3344, 0.0548], ["Si", 0.6656, 0.6667, 0.0553], ["Si", 0.8342, 0.0017, 0.0547], ["Si", 0.666, 0.1666, 0.0548], ["Si", 0.8327, 0.5003, 0.0549], ["Si", 0.999, 0.8346, 0.056], ["Si", 0.0008, 0.3345, 0.0553], ["C", 0.1667, 0.5, 0.069], ["C", 0.3333, 0.8333, 0.069], ["C", 0.1667, 1.0, 0.069], ["C", 0.3333, 0.3333, 0.069], ["C", 0.5, 0.6667, 0.069], ["C", 0.5, 0.1667, 0.069], ["C", 0.6667, 0.5, 0.069], ["C", 0.8333, 0.8333, 0.069], ["C", 0.6667, 1.0, 0.069], ["C", 0.8333, 0.3333, 0.069], ["C", 0.0, 0.6667, 0.069], ["C", 0.0, 0.1667, 0.069], ["Si", 0.1667, 0.5, 0.1107], ["Si", 0.3333, 0.8333, 0.1107], ["Si", 0.1667, 1.0, 0.1107], ["Si", 0.3333, 0.3333, 0.1107], ["Si", 0.5, 0.6667, 0.1107], ["Si", 0.5, 0.1667, 0.1107], ["Si", 0.6667, 0.5, 0.1107], ["Si", 0.8333, 0.8333, 0.1107], ["Si", 0.6667, 1.0, 0.1107], ["Si", 0.8333, 0.3333, 0.1107], ["Si", 0.0, 0.6667, 0.1107], ["Si", 0.0, 0.1667, 0.1107], ["C", 0.1667, 0.6667, 0.1245], ["C", 0.3333, 0.0, 0.1245], ["C", 0.1667, 0.1667, 0.1245], ["C", 0.3333, 0.5, 0.1245], ["C", 0.5, 0.8333, 0.1245], ["C", 0.5, 0.3333, 0.1245], ["C", 0.6667, 0.6667, 0.1245], ["C", 0.8333, 0.0, 0.1245], ["C", 0.6667, 0.1667, 0.1245], ["C", 0.8333, 0.5, 0.1245], ["C", 0.0, 0.8333, 0.1245], ["C", 0.0, 0.3333, 0.1245], ["Si", 0.1667, 0.6667, 0.166], ["Si", 0.3333, 0.0, 0.166], ["Si", 0.1667, 0.1667, 0.166], ["Si", 0.3333, 0.5, 0.166], ["Si", 0.5, 0.8333, 0.166], ["Si", 0.5, 0.3333, 0.166], ["Si", 0.6667, 0.6667, 0.166], ["Si", 0.8333, 0.0, 0.166], ["Si", 0.6667, 0.1667, 0.166], ["Si", 0.8333, 0.5, 0.166], ["Si", 0.0, 0.8333, 0.166], ["Si", 0.0, 0.3333, 0.166], ["C", 1.0, 0.5, 0.1797], ["C", 0.1667, 0.8333, 0.1797], ["C", 0.0, 0.0, 0.1797], ["C", 0.1667, 0.3333, 0.1797], ["C", 0.3333, 0.6667, 0.1797], ["C", 0.3333, 0.1667, 0.1797], ["C", 0.5, 0.5, 0.1797], ["C", 0.6667, 0.8333, 0.1797], ["C", 0.5, 1.0, 0.1797], ["C", 0.6667, 0.3333, 0.1797], ["C", 0.8333, 0.6667, 0.1797], ["C", 0.8333, 0.1667, 0.1797], ["Si", 1.0, 0.5, 0.2213], ["Si", 0.1667, 0.8333, 0.2213], ["Si", 0.0, 0.0, 0.2213], ["Si", 0.1667, 0.3333, 0.2213], ["Si", 0.3333, 0.6667, 0.2213], ["Si", 0.3333, 0.1667, 0.2213], ["Si", 0.5, 0.5, 0.2213], ["Si", 0.6667, 0.8333, 0.2213], ["Si", 0.5, 1.0, 0.2213], ["Si", 0.6667, 0.3333, 0.2213], ["Si", 0.8333, 0.6667, 0.2213], ["Si", 0.8333, 0.1667, 0.2213], ["C", 0.1667, 0.6667, 0.2352], ["C", 0.3333, 0.0, 0.2352], ["C", 0.1667, 0.1667, 0.2352], ["C", 0.3333, 0.5, 0.2352], ["C", 0.5, 0.8333, 0.2352], ["C", 0.5, 0.3333, 0.2352], ["C", 0.6667, 0.6667, 0.2352], ["C", 0.8333, 0.0, 0.2352], ["C", 0.6667, 0.1667, 0.2352], ["C", 0.8333, 0.5, 0.2352], ["C", 0.0, 0.8333, 0.2352], ["C", 0.0, 0.3333, 0.2352], ["H", 0.1667, 0.6667, 0.2587], ["H", 0.3333, 0.0, 0.2587], ["H", 0.1667, 0.1667, 0.2587], ["H", 0.3333, 0.5, 0.2587], ["H", 0.5, 0.8333, 0.2587], ["H", 0.5, 0.3333, 0.2587], ["H", 0.6667, 0.6667, 0.2587], ["H", 0.8333, 0.0, 0.2587], ["H", 0.6667, 0.1667, 0.2587], ["H", 0.8333, 0.5, 0.2587], ["H", 0.0, 0.8333, 0.2587], ["H", 0.0, 0.3333, 0.2587], ["O", 0.7479, 0.8801, 0.7842], ["O", 0.2312, 0.985, 0.9089], ["O", 0.8352, 0.4504, 0.7502], ["Y", 0.7078, 0.0901, 0.6678], ["O", 0.9763, 0.9937, 0.8955], ["O", 0.8425, 0.678, 0.6384], ["O", 0.0927, 0.5677, 0.7119], ["O", 0.3393, 0.1648, 0.964], ["O", 0.5205, 0.7947, 0.711], ["O", 0.3335, 0.3347, 0.8952], ["Y", 0.4315, 0.2395, 0.8007], ["Y", 0.1151, 0.4791, 0.6687], ["O", 0.9355, 0.3035, 0.8005], ["N", 0.0136, 0.7146, 0.7842], ["Y", 0.8827, 0.4832, 0.7995], ["O", 0.9742, 0.2907, 0.9062], ["B", 0.1251, 0.1223, 0.8201], ["Y", 0.8019, 0.4877, 0.6643], ["O", 0.3424, 0.1667, 0.6365], ["O", 0.8019, 0.6142, 0.7039], ["O", 0.6043, 0.6322, 0.7511], ["O", 0.4513, 0.2423, 0.7505], ["Y", 0.9461, 0.2683, 0.8562], ["O", 0.6246, 0.3474, 0.9068], ["Y", 0.8777, 0.872, 0.6663], ["Y", 0.1756, 0.1398, 0.7382], ["N", 0.4863, 0.0216, 0.7972], ["O", 0.6897, 0.1466, 0.9211], ["O", 0.983, 0.9129, 0.7407], ["Y", 0.4871, 0.8154, 0.9285], ["O", 0.0388, 0.543, 0.9646], ["O", 0.6688, 0.3377, 0.9637], ["Y", 0.9636, 0.8907, 0.79], ["O", 0.9421, 0.6228, 0.9073], ["O", 0.7526, 0.7541, 0.9202], ["Y", 0.5244, 0.6656, 0.7938], ["O", 0.8347, 0.0123, 0.6954], ["O", 0.6871, 0.9558, 0.8964], ["Y", 0.2563, 0.7934, 0.7928], ["O", 0.7259, 0.0943, 0.7486], ["B", 0.7424, 0.7643, 0.9501], ["O", 0.5424, 0.7497, 0.8395], ["Y", 0.4907, 0.0493, 0.7422], ["O", 0.1957, 0.6375, 0.9222], ["Y", 0.8323, 0.3812, 0.9295], ["Y", 0.8682, 0.0748, 0.9301], ["Y", 0.7301, 0.8825, 0.7344], ["O", 0.2744, 0.8426, 0.7418], ["O", 0.6816, 0.1578, 0.8671], ["Y", 0.3426, 0.0123, 0.6672], ["O", 0.4027, 0.4419, 0.8106], ["O", 0.6583, 0.401, 0.8083], ["B", 0.6409, 0.0686, 0.8942], ["O", 0.5042, 0.5102, 0.9631], ["O", 0.3083, 0.4929, 0.692], ["Y", 0.009, 0.8437, 0.9241], ["O", 0.8744, 0.3205, 0.6845], ["O", 0.1752, 0.8434, 0.6398], ["N", 0.6883, 0.8619, 0.6426], ["O", 0.2607, 0.1313, 0.6956], ["Y", 0.0983, 0.633, 0.8737], ["Y", 0.5696, 0.5134, 0.917], ["Y", 0.9115, 0.3078, 0.7313], ["O", 0.1762, 0.481, 0.8672], ["Y", 0.2117, 0.4221, 0.9169], ["O", 0.4774, 0.9753, 0.8968], ["O", 0.9873, 0.5127, 0.6369], ["O", 0.2387, 0.7976, 0.842], ["O", 0.1681, 0.3504, 0.9626], ["Y", 0.7301, 0.0699, 0.7984], ["O", 0.1145, 0.3095, 0.7438], ["B", 0.1759, 0.6185, 0.9512], ["O", 0.1523, 0.3334, 0.6383], ["Y", 0.7523, 0.8491, 0.8656], ["N", 0.1658, 0.138, 0.7895], ["O", 0.6285, 0.5649, 0.8683], ["Y", 0.4936, 0.6814, 0.6663], ["N", 0.5044, 0.4991, 0.6433], ["Y", 0.449, 0.9887, 0.8483], ["O", 0.4768, 0.9787, 0.9634], ["O", 0.0206, 0.0217, 0.6372], ["Y", 0.4031, 0.5247, 0.8577], ["Y", 0.3126, 0.3148, 0.6652], ["O", 0.855, 0.207, 0.9654], ["O", 0.9009, 0.4605, 0.8495], ["Y", 0.0142, 0.7044, 0.7348], ["Y", 0.1729, 0.3708, 0.7915], ["O", 0.6654, 0.3102, 0.6377], ["O", 0.3126, 0.6551, 0.6395], ["N", 0.6738, 0.8374, 0.962], ["Y", 0.3101, 0.6358, 0.7306], ["O", 0.8197, 0.7004, 0.9646], ["O", 0.8277, 0.0416, 0.8387], ["O", 0.419, 0.1794, 0.8486], ["O", 0.5056, 0.0015, 0.6381], ["Y", 0.6429, 0.467, 0.7389], ["Y", 0.2041, 0.1145, 0.8762], ["O", 0.1401, 0.238, 0.8373], ["O", 0.306, 0.6711, 0.9667], ["O", 0.9951, 0.996, 0.9617], ["O", 0.0741, 0.9887, 0.8337], ["Y", 0.4627, 0.1334, 0.9305], ["Y", 0.6602, 0.377, 0.8592], ["O", 0.4367, 0.6186, 0.9057], ["O", 0.54, 0.0917, 0.6957], ["N", 0.3012, 0.6152, 0.7797]]}, "structure_after_r2scan": {"lattice_angstrom": [[9.228, 5.328, 0.0], [-9.228, 5.328, 0.0], [0.0, 0.0, 45.51]], "sites_fractional": [["Si", 0.9957, 0.5021, 0.6014], ["Si", 0.165, 0.8315, 0.604], ["Si", 0.0065, 0.004, 0.6018], ["Si", 0.1665, 0.3308, 0.6017], ["Si", 0.3272, 0.6609, 0.6035], ["Si", 0.3364, 0.1637, 0.6007], ["Si", 0.5002, 0.4956, 0.6057], ["Si", 0.6674, 0.8325, 0.6053], ["Si", 0.4983, 0.9933, 0.6023], ["Si", 0.6622, 0.327, 0.6018], ["Si", 0.8319, 0.6658, 0.6027], ["Si", 0.8333, 0.1651, 0.5936], ["C", 0.1645, 0.6654, 0.5887], ["C", 0.3332, 0.9955, 0.5882], ["C", 0.1698, 0.1676, 0.5876], ["C", 0.3327, 0.4978, 0.5892], ["C", 0.4984, 0.8278, 0.5896], ["C", 0.5004, 0.3319, 0.5881], ["C", 0.6656, 0.6658, 0.5898], ["C", 0.8345, 0.9983, 0.5885], ["C", 0.6644, 0.1618, 0.5876], ["C", 0.8289, 0.4975, 0.5883], ["C", 0.9997, 0.8328, 0.589], ["C", 0.0001, 0.3348, 0.5882], ["Si", 0.1666, 0.6672, 0.5473], ["Si", 0.3328, 0.9983, 0.5471], ["Si", 0.168, 0.1671, 0.5467], ["Si", 0.3342, 0.4998, 0.5477], ["Si", 0.4991, 0.8311, 0.5478], ["Si", 0.5003, 0.3342, 0.5471], ["Si", 0.6656, 0.6661, 0.5481], ["Si", 0.8329, 0.9984, 0.5463], ["Si", 0.6653, 0.1656, 0.5458], ["Si", 0.8321, 0.5003, 0.547], ["Si", 0.0003, 0.8331, 0.5474], ["Si", 0.0009, 0.3345, 0.546], ["C", 0.1667, 0.5, 0.5331], ["C", 0.3333, 0.8333, 0.5331], ["C", 0.1667, 1.0, 0.5331], ["C", 0.3333, 0.3333, 0.5331], ["C", 0.5, 0.6667, 0.5331], ["C", 0.5, 0.1667, 0.5331], ["C", 0.6667, 0.5, 0.5331], ["C", 0.8333, 0.8333, 0.5331], ["C", 0.6667, 1.0, 0.5331], ["C", 0.8333, 0.3333, 0.5331], ["C", 0.0, 0.6667, 0.5331], ["C", 0.0, 0.1667, 0.5331], ["Si", 0.1667, 0.5, 0.4915], ["Si", 0.3333, 0.8333, 0.4915], ["Si", 0.1667, 1.0, 0.4915], ["Si", 0.3333, 0.3333, 0.4915], ["Si", 0.5, 0.6667, 0.4915], ["Si", 0.5, 0.1667, 0.4915], ["Si", 0.6667, 0.5, 0.4915], ["Si", 0.8333, 0.8333, 0.4915], ["Si", 0.6667, 1.0, 0.4915], ["Si", 0.8333, 0.3333, 0.4915], ["Si", 0.0, 0.6667, 0.4915], ["Si", 0.0, 0.1667, 0.4915], ["C", 0.1667, 0.6667, 0.4777], ["C", 0.3333, 0.0, 0.4777], ["C", 0.1667, 0.1667, 0.4777], ["C", 0.3333, 0.5, 0.4777], ["C", 0.5, 0.8333, 0.4777], ["C", 0.5, 0.3333, 0.4777], ["C", 0.6667, 0.6667, 0.4777], ["C", 0.8333, 0.0, 0.4777], ["C", 0.6667, 0.1667, 0.4777], ["C", 0.8333, 0.5, 0.4777], ["C", 0.0, 0.8333, 0.4777], ["C", 0.0, 0.3333, 0.4777], ["Si", 0.1667, 0.6667, 0.4362], ["Si", 0.3333, 0.0, 0.4362], ["Si", 0.1667, 0.1667, 0.4362], ["Si", 0.3333, 0.5, 0.4362], ["Si", 0.5, 0.8333, 0.4362], ["Si", 0.5, 0.3333, 0.4362], ["Si", 0.6667, 0.6667, 0.4362], ["Si", 0.8333, 0.0, 0.4362], ["Si", 0.6667, 0.1667, 0.4362], ["Si", 0.8333, 0.5, 0.4362], ["Si", 0.0, 0.8333, 0.4362], ["Si", 0.0, 0.3333, 0.4362], ["C", 1.0, 0.5, 0.4225], ["C", 0.1667, 0.8333, 0.4225], ["C", 0.0, 0.0, 0.4225], ["C", 0.1667, 0.3333, 0.4225], ["C", 0.3333, 0.6667, 0.4225], ["C", 0.3333, 0.1667, 0.4225], ["C", 0.5, 0.5, 0.4225], ["C", 0.6667, 0.8333, 0.4225], ["C", 0.5, 1.0, 0.4225], ["C", 0.6667, 0.3333, 0.4225], ["C", 0.8333, 0.6667, 0.4225], ["C", 0.8333, 0.1667, 0.4225], ["Si", 1.0, 0.5, 0.3809], ["Si", 0.1667, 0.8333, 0.3809], ["Si", 0.0, 0.0, 0.3809], ["Si", 0.1667, 0.3333, 0.3809], ["Si", 0.3333, 0.6667, 0.3809], ["Si", 0.3333, 0.1667, 0.3809], ["Si", 0.5, 0.5, 0.3809], ["Si", 0.6667, 0.8333, 0.3809], ["Si", 0.5, 1.0, 0.3809], ["Si", 0.6667, 0.3333, 0.3809], ["Si", 0.8333, 0.6667, 0.3809], ["Si", 0.8333, 0.1667, 0.3809], ["C", 0.1667, 0.6667, 0.367], ["C", 0.3333, 0.0, 0.367], ["C", 0.1667, 0.1667, 0.367], ["C", 0.3333, 0.5, 0.367], ["C", 0.5, 0.8333, 0.367], ["C", 0.5, 0.3333, 0.367], ["C", 0.6667, 0.6667, 0.367], ["C", 0.8333, 0.0, 0.367], ["C", 0.6667, 0.1667, 0.367], ["C", 0.8333, 0.5, 0.367], ["C", 0.0, 0.8333, 0.367], ["C", 0.0, 0.3333, 0.367], ["H", 0.1667, 0.6667, 0.3435], ["H", 0.3333, 0.0, 0.3435], ["H", 0.1667, 0.1667, 0.3435], ["H", 0.3333, 0.5, 0.3435], ["H", 0.5, 0.8333, 0.3435], ["H", 0.5, 0.3333, 0.3435], ["H", 0.6667, 0.6667, 0.3435], ["H", 0.8333, 0.0, 0.3435], ["H", 0.6667, 0.1667, 0.3435], ["H", 0.8333, 0.5, 0.3435], ["H", 0.0, 0.8333, 0.3435], ["H", 0.0, 0.3333, 0.3435], ["Si", 0.0017, 0.5024, 0.0016], ["Si", 0.1679, 0.8365, 0.0087], ["Si", 0.0008, 0.0025, 0.9972], ["Si", 0.1664, 0.3352, 0.9981], ["Si", 0.3315, 0.6653, 0.0025], ["Si", 0.3354, 0.1702, 0.9978], ["Si", 0.5001, 0.5009, 0.9987], ["Si", 0.6676, 0.8329, 0.9994], ["Si", 0.4969, 0.9935, 0.9987], ["Si", 0.6644, 0.3325, 0.9986], ["Si", 0.8273, 0.6669, 0.0014], ["Si", 0.8349, 0.1714, 0.9995], ["C", 0.1664, 0.6684, 0.0156], ["C", 0.3349, 0.0027, 0.0139], ["C", 0.1667, 0.1675, 0.012], ["C", 0.3327, 0.4997, 0.0137], ["C", 0.4997, 0.8312, 0.0137], ["C", 0.5001, 0.3347, 0.0132], ["C", 0.6646, 0.6668, 0.0149], ["C", 0.8347, 0.0022, 0.0128], ["C", 0.6634, 0.1645, 0.0128], ["C", 0.8337, 0.5016, 0.0129], ["C", 0.9988, 0.8342, 0.0133], ["C", 0.0015, 0.3368, 0.0141], ["Si", 0.1666, 0.6662, 0.057], ["Si", 0.3346, 0.0016, 0.0559], ["Si", 0.1665, 0.1674, 0.0541], ["Si", 0.3338, 0.4994, 0.055], ["Si", 0.5011, 0.8331, 0.0552], ["Si", 0.4997, 0.3337, 0.0545], ["Si", 0.6654, 0.666, 0.0555], ["Si", 0.834, 0.001, 0.0545], ["Si", 0.6657, 0.1658, 0.0545], ["Si", 0.8324, 0.4993, 0.055], ["Si", 0.9993, 0.834, 0.056], ["Si", 0.0001, 0.3334, 0.0552], ["C", 0.1667, 0.5, 0.069], ["C", 0.3333, 0.8333, 0.069], ["C", 0.1667, 1.0, 0.069], ["C", 0.3333, 0.3333, 0.069], ["C", 0.5, 0.6667, 0.069], ["C", 0.5, 0.1667, 0.069], ["C", 0.6667, 0.5, 0.069], ["C", 0.8333, 0.8333, 0.069], ["C", 0.6667, 1.0, 0.069], ["C", 0.8333, 0.3333, 0.069], ["C", 0.0, 0.6667, 0.069], ["C", 0.0, 0.1667, 0.069], ["Si", 0.1667, 0.5, 0.1107], ["Si", 0.3333, 0.8333, 0.1107], ["Si", 0.1667, 1.0, 0.1107], ["Si", 0.3333, 0.3333, 0.1107], ["Si", 0.5, 0.6667, 0.1107], ["Si", 0.5, 0.1667, 0.1107], ["Si", 0.6667, 0.5, 0.1107], ["Si", 0.8333, 0.8333, 0.1107], ["Si", 0.6667, 1.0, 0.1107], ["Si", 0.8333, 0.3333, 0.1107], ["Si", 0.0, 0.6667, 0.1107], ["Si", 0.0, 0.1667, 0.1107], ["C", 0.1667, 0.6667, 0.1245], ["C", 0.3333, 0.0, 0.1245], ["C", 0.1667, 0.1667, 0.1245], ["C", 0.3333, 0.5, 0.1245], ["C", 0.5, 0.8333, 0.1245], ["C", 0.5, 0.3333, 0.1245], ["C", 0.6667, 0.6667, 0.1245], ["C", 0.8333, 0.0, 0.1245], ["C", 0.6667, 0.1667, 0.1245], ["C", 0.8333, 0.5, 0.1245], ["C", 0.0, 0.8333, 0.1245], ["C", 0.0, 0.3333, 0.1245], ["Si", 0.1667, 0.6667, 0.166], ["Si", 0.3333, 0.0, 0.166], ["Si", 0.1667, 0.1667, 0.166], ["Si", 0.3333, 0.5, 0.166], ["Si", 0.5, 0.8333, 0.166], ["Si", 0.5, 0.3333, 0.166], ["Si", 0.6667, 0.6667, 0.166], ["Si", 0.8333, 0.0, 0.166], ["Si", 0.6667, 0.1667, 0.166], ["Si", 0.8333, 0.5, 0.166], ["Si", 0.0, 0.8333, 0.166], ["Si", 0.0, 0.3333, 0.166], ["C", 1.0, 0.5, 0.1797], ["C", 0.1667, 0.8333, 0.1797], ["C", 0.0, 0.0, 0.1797], ["C", 0.1667, 0.3333, 0.1797], ["C", 0.3333, 0.6667, 0.1797], ["C", 0.3333, 0.1667, 0.1797], ["C", 0.5, 0.5, 0.1797], ["C", 0.6667, 0.8333, 0.1797], ["C", 0.5, 1.0, 0.1797], ["C", 0.6667, 0.3333, 0.1797], ["C", 0.8333, 0.6667, 0.1797], ["C", 0.8333, 0.1667, 0.1797], ["Si", 1.0, 0.5, 0.2213], ["Si", 0.1667, 0.8333, 0.2213], ["Si", 0.0, 0.0, 0.2213], ["Si", 0.1667, 0.3333, 0.2213], ["Si", 0.3333, 0.6667, 0.2213], ["Si", 0.3333, 0.1667, 0.2213], ["Si", 0.5, 0.5, 0.2213], ["Si", 0.6667, 0.8333, 0.2213], ["Si", 0.5, 1.0, 0.2213], ["Si", 0.6667, 0.3333, 0.2213], ["Si", 0.8333, 0.6667, 0.2213], ["Si", 0.8333, 0.1667, 0.2213], ["C", 0.1667, 0.6667, 0.2352], ["C", 0.3333, 0.0, 0.2352], ["C", 0.1667, 0.1667, 0.2352], ["C", 0.3333, 0.5, 0.2352], ["C", 0.5, 0.8333, 0.2352], ["C", 0.5, 0.3333, 0.2352], ["C", 0.6667, 0.6667, 0.2352], ["C", 0.8333, 0.0, 0.2352], ["C", 0.6667, 0.1667, 0.2352], ["C", 0.8333, 0.5, 0.2352], ["C", 0.0, 0.8333, 0.2352], ["C", 0.0, 0.3333, 0.2352], ["H", 0.1667, 0.6667, 0.2587], ["H", 0.3333, 0.0, 0.2587], ["H", 0.1667, 0.1667, 0.2587], ["H", 0.3333, 0.5, 0.2587], ["H", 0.5, 0.8333, 0.2587], ["H", 0.5, 0.3333, 0.2587], ["H", 0.6667, 0.6667, 0.2587], ["H", 0.8333, 0.0, 0.2587], ["H", 0.6667, 0.1667, 0.2587], ["H", 0.8333, 0.5, 0.2587], ["H", 0.0, 0.8333, 0.2587], ["H", 0.0, 0.3333, 0.2587], ["O", 0.7328, 0.8273, 0.7842], ["O", 0.2138, 0.939, 0.9113], ["O", 0.8222, 0.393, 0.7512], ["Y", 0.6918, 0.053, 0.6713], ["O", 0.9588, 0.9442, 0.8962], ["O", 0.8369, 0.664, 0.6391], ["O", 0.0781, 0.5207, 0.7134], ["O", 0.3468, 0.162, 0.963], ["O", 0.5108, 0.7662, 0.7132], ["O", 0.3199, 0.2851, 0.896], ["Y", 0.4148, 0.1844, 0.8014], ["Y", 0.1059, 0.4566, 0.6688], ["O", 0.9231, 0.2498, 0.8025], ["N", 0.9971, 0.6617, 0.7856], ["Y", 0.8685, 0.4281, 0.8002], ["O", 0.9616, 0.2464, 0.9057], ["B", 0.113, 0.07, 0.8211], ["Y", 0.7977, 0.4704, 0.6647], ["O", 0.3397, 0.157, 0.6363], ["O", 0.7857, 0.5599, 0.707], ["O", 0.5851, 0.5772, 0.7509], ["O", 0.4322, 0.1838, 0.7514], ["Y", 0.9315, 0.2156, 0.8562], ["O", 0.6095, 0.3, 0.9065], ["Y", 0.8799, 0.8625, 0.6652], ["Y", 0.1667, 0.0902, 0.7393], ["N", 0.4711, 0.9668, 0.7976], ["O", 0.6763, 0.1058, 0.9207], ["O", 0.9716, 0.8631, 0.7417], ["Y", 0.4772, 0.7698, 0.9283], ["O", 0.0314, 0.5285, 0.9648], ["O", 0.6741, 0.3395, 0.9633], ["Y", 0.9493, 0.8398, 0.7915], ["O", 0.928, 0.5822, 0.9074], ["O", 0.7281, 0.7079, 0.9211], ["Y", 0.5092, 0.612, 0.7941], ["O", 0.8267, 0.9792, 0.6977], ["O", 0.6741, 0.9129, 0.8967], ["Y", 0.2403, 0.7407, 0.7942], ["O", 0.7164, 0.0458, 0.7497], ["B", 0.7243, 0.7303, 0.9507], ["O", 0.5295, 0.6973, 0.8396], ["Y", 0.4785, 0.9923, 0.7437], ["O", 0.1814, 0.5869, 0.9218], ["Y", 0.8206, 0.342, 0.9297], ["Y", 0.8521, 0.0375, 0.931], ["Y", 0.7208, 0.8333, 0.7355], ["O", 0.2584, 0.7913, 0.7432], ["O", 0.6662, 0.1075, 0.8666], ["Y", 0.3383, 0.9991, 0.6668], ["O", 0.389, 0.3888, 0.811], ["O", 0.6431, 0.3474, 0.8074], ["B", 0.6264, 0.0231, 0.8944], ["O", 0.5079, 0.5116, 0.9634], ["O", 0.3005, 0.4727, 0.6913], ["Y", 0.9898, 0.7983, 0.9254], ["O", 0.8668, 0.2805, 0.6828], ["O", 0.168, 0.8354, 0.6397], ["N", 0.6846, 0.8513, 0.6429], ["O", 0.2469, 0.1058, 0.6948], ["Y", 0.0818, 0.5822, 0.8742], ["Y", 0.5549, 0.4647, 0.9185], ["Y", 0.9021, 0.2573, 0.7305], ["O", 0.1622, 0.4313, 0.8666], ["Y", 0.1976, 0.3778, 0.9161], ["O", 0.4624, 0.9281, 0.8973], ["O", 0.9845, 0.5008, 0.6372], ["O", 0.2249, 0.7459, 0.8432], ["O", 0.1673, 0.3478, 0.963], ["Y", 0.7171, 0.017, 0.7995], ["O", 0.1014, 0.2566, 0.7445], ["B", 0.1665, 0.5865, 0.951], ["O", 0.1501, 0.3229, 0.6377], ["Y", 0.7346, 0.7955, 0.8675], ["N", 0.1529, 0.0854, 0.7904], ["O", 0.6161, 0.5165, 0.8692], ["Y", 0.486, 0.6631, 0.6666], ["N", 0.4927, 0.4854, 0.643], ["Y", 0.4343, 0.9374, 0.8489], ["O", 0.4712, 0.9613, 0.9639], ["O", 0.0156, 0.0204, 0.6371], ["Y", 0.3898, 0.4748, 0.8579], ["Y", 0.3039, 0.2965, 0.6656], ["O", 0.85, 0.1903, 0.9645], ["O", 0.8839, 0.4089, 0.8503], ["Y", 0.9974, 0.6527, 0.7367], ["Y", 0.1593, 0.3183, 0.7924], ["O", 0.6593, 0.3048, 0.637], ["O", 0.311, 0.6481, 0.6398], ["N", 0.6704, 0.8201, 0.9617], ["Y", 0.2984, 0.5956, 0.7319], ["O", 0.8168, 0.6853, 0.9654], ["O", 0.8155, 0.9853, 0.8389], ["O", 0.4035, 0.1273, 0.8494], ["O", 0.5083, 0.9982, 0.638], ["Y", 0.6276, 0.4093, 0.7415], ["Y", 0.1865, 0.0642, 0.877], ["O", 0.1259, 0.1848, 0.8381], ["O", 0.2986, 0.659, 0.9662], ["O", 0.9932, 0.9834, 0.9616], ["O", 0.064, 0.9367, 0.8346], ["Y", 0.444, 0.0903, 0.9295], ["Y", 0.6445, 0.327, 0.8594], ["O", 0.4238, 0.5732, 0.905], ["O", 0.5244, 0.0554, 0.6973], ["N", 0.2853, 0.5635, 0.7808]]}, "definitions": "The barrier for holes is the channel's valence edge less the insulator's, and that for electrons is the insulator's conduction edge less the channel's. By our own rule, the glass's valence edge passes over one filled level for every 20 anions, which in oxides usually puts it 0.2 to 0.7 eV under the highest, and with nitrogen can put it further. Its conduction edge passes over up to as many empty levels that are spread over fewer than ten atoms.", "run_times": ["r²SCAN and HSE06 on the channel's crystal (8 atoms): 8 s on 16 vCPUs (Intel Xeon).", "melt, quench and vibrations of the glass with PET-MAD, 6 runs (102 atoms): 840 to 2,769 s each on 4 vCPUs (AMD EPYC, Intel Xeon).", "r²SCAN relaxation of the glass in the DFT code, 6 runs (102 atoms): 147 to 374 s each on 16 vCPUs (AMD EPYC, Intel Xeon).", "levels of the glass in the DFT code, once with HSE06 and twice with dielectric-dependent PBE0, 6 runs (102 atoms): 163 to 333 s each on 16 vCPUs (AMD EPYC, Intel Xeon).", "melt and quench of the insulator on the channel with PET-MAD, 10 runs (274 atoms): 671 to 1,818 s each on 16 vCPUs (AMD EPYC, Intel Xeon).", "r²SCAN relaxation of the stack in the DFT code, 10 runs (370 atoms): 213 to 967 s each on 16 vCPUs (AMD EPYC, Intel Xeon)."]}